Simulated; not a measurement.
{"formula": "La3Zn3SbSi2O14", "space_group": "P321", "property": "electronic permittivity and Born charges", "method": {"name": "HSE06 perturbation theory, with the ions held, on the structure from r²SCAN", "program": "dft", "known_error": "In our tests of HSE06 on 19 crystals without moments, the electronic permittivity was typically 2% from the measured one, and at worst 35% too low."}, "notes": ["The indices and the reflectance, at normal incidence, hold well below the gap and above the vibrations, and the polarisability is by Clausius and Mossotti's relation. A single permittivity is a mean over directions, and the single index and the reflectance follow from the mean electronic permittivity. The principal indices are listed lowest first, and the birefringence is their spread.", "Tensors have x along a and y in the plane of a and b, and a Born tensor is that of the atom at its site's listed position, with a row for each direction of the field. An element's sites are numbered in the structure's order.", "The values leave out spin–orbit coupling.", "The remaining notes are on the crystal's structure and ground state.", "The gap in r²SCAN is typically 20 to 30% too narrow, by our tests."], "caution": "Some of these results are doubtful; see the notes after them.", "values": {"electronic_permittivity": 3.4, "refractive_index": 1.84, "principal_refractive_indices": [1.839, 1.845, 1.845], "birefringence": 0.007, "reflectance_below_the_gap": 0.088, "electronic_polarisability_Å3_per_formula_unit": 32.4, "electronic_permittivity_tensor": [[3.41, 0, 0], [0, 3.41, 0], [0, 0, 3.38]], "born_charges_e": [{"site": "La", "mean": 4.03, "tensor": [[4.66, 0, 0], [0, 3.81, 0.32], [0, 0.18, 3.62]]}, {"site": "Zn", "mean": 2.2, "tensor": [[2.18, 0, 0], [0, 1.95, -0.07], [0, 0.03, 2.46]]}, {"site": "Sb", "mean": 4.4, "tensor": [[4.54, 0, 0], [0, 4.54, 0], [0, 0, 4.13]]}, {"site": "Si", "mean": 3.01, "tensor": [[2.81, -0.19, 0], [0.19, 2.81, 0], [0, 0, 3.41]]}, {"site": "O1", "mean": -2.03, "tensor": [[-1.77, 0.1, 0], [-0.1, -1.77, 0], [0, 0, -2.57]]}, {"site": "O2", "mean": -2.11, "tensor": [[-1.94, 0.4, -0.46], [0.38, -2.32, -0.1], [-0.42, -0.1, -2.06]]}, {"site": "O3", "mean": -2.07, "tensor": [[-2.33, 0.12, 0.16], [-0.03, -1.93, 0.37], [0.13, 0.29, -1.95]]}]}, "structure": {"cell": {"a": 8.27, "c": 5.162}, "sites": [["La", "3e", 0.4244, 0, 0], ["Zn", "3f", 0.7575, 0, 0.5], ["Sb", "1a", 0, 0, 0], ["Si", "2d", "1/3", "2/3", 0.5578], ["O", "2d", "1/3", "2/3", 0.243], ["O", "6g", 0.0876, 0.2271, 0.2176], ["O", "6g", 0.1618, 0.682, 0.691]], "relaxed_in": "r²SCAN", "starting_structure": "a calculated one from the Open Quantum Materials Database"}, "ground_state": {"method": "r²SCAN", "program": "dft", "energy_above_hull_meV_per_atom": 2, "magnetic_order": "none"}, "notes_on_the_results": {"notes": ["The structure's stability wasn't tested in HSE06. In r²SCAN a vibration at Γ is imaginary, at 47i cm⁻¹."]}, "run_times": {"this_property": ["HSE06 single point (23 atoms, 9 k-points): 15 s on 16 vCPUs (AMD EPYC).", "HSE06 DFPT permittivity and Born charges with their ground state (23 atoms, 9 k-points, further k-points of its own for the field's response): 64 s on 16 vCPUs (AMD EPYC).", "Together these used 21 vCPU-minutes."]}}